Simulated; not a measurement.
{"formula": "Ba2RhPt", "space_group": "R3m", "property": "plasma frequency and Fermi velocity", "method": {"name": "r²SCAN+rVV10", "program": "The DFT code and BoltzTraP2 26.3.1", "known_error": "In our tests on 28 metals, its plasma frequencies missed the measured ones by 13% in the median and were mostly too high, most of all in the magnets Fe and FeSn, at 1.7 and 2.6 times the measured."}, "notes": ["BoltzTraP2 interpolated the bands from 1166 irreducible k-points. The sums over the Fermi surface are at 300 K, without spin–orbit coupling. The plasma frequency is Drude's, unscreened. All electrons are taken to have one mean free path λ, which isn't calculated. Correlations that make electrons heavier are left out.", "These are the figures of the magnetic order that is given, and can change much with that order.", "The remaining notes are on the crystal's structure and ground state.", "r²SCAN+rVV10 can give a metal moments that are too large, or that the real one lacks, and can choose the wrong order."], "caution": "The crystal's structure or ground state is in some doubt; see the notes after the results.", "values": {"plasma_frequency_eV": 2.3, "rms_fermi_velocity_1e5_m_per_s": 4.95, "resistivity_times_mean_free_path_1e-16_ohm_m2": 48.1, "lowest_plasma_frequency_eV": 1.53, "highest_plasma_frequency_eV": 2.6, "resistivity_times_mean_free_path_along_best_axis_1e-16_ohm_m2": 37.0, "resistivity_times_mean_free_path_along_worst_axis_1e-16_ohm_m2": 121, "spin_polarisation_of_current_percent": 44}, "structure": {"cell": {"a": 4.457, "c": 25.316}, "sites": [["Ba", "3a", 0, 0, 0], ["Ba", "3a", 0, 0, 0.1595], ["Rh", "3a", 0, 0, 0.413], ["Pt", "3a", 0, 0, 0.7465]], "relaxed_in": "r²SCAN+rVV10", "starting_structure": "a calculated one from the Alexandria database"}, "ground_state": {"method": "r²SCAN+rVV10", "program": "dft", "energy_above_hull_meV_per_atom": 22, "magnetic_order": "ferromagnetic", "kind_of_order_is_decided_in_this_method": false}, "notes_on_the_results": {"notes": ["The plasma frequency is 2.60 eV in the ab plane and 1.53 along c, with a root mean square of 2.30.", "The resistivity times λ is 37.0 × 10⁻¹⁶ Ω m² in the ab plane and 121 along c, with a harmonic mean of 48.1.", "The mean plasma frequency is 1.96 eV for the majority spin and 1.21 eV for the minority spin, which add in squares. In these sums the two spins have 0.21 and 0.09 states per eV and atom, with root-mean-square velocities of 4.98 and 4.88 × 10⁵ m/s. With one relaxation time, the current's spin polarisation is 44%, in favour of the majority spin.", "The remaining notes are on the crystal's structure and ground state.", "The crystal's relaxation began in space group Cm with 4 atoms in the primitive cell, and ended within 0.03 Å of the higher symmetry of space group R3m.", "The magnetic order is undecided, since no order with opposed spins was tried."]}, "run_times": {"this_property": ["r²SCAN+rVV10 single point with band energies, 5 runs (4 atoms, 1,575 k-points, spin-polarised): from 71 s (bands at 148 k-points) to 1.8 min (bands at 320 k-points) on 16 vCPUs (AMD EPYC), summing to 7.0 min.", "BoltzTraP2, band interpolation and Boltzmann transport, 3 runs (4 atoms, 7 bands): from 4 s (148 irreducible k-points) to 8 s (1,166 irreducible k-points) on 4 vCPUs (Intel Xeon), summing to 17 s.", "Together these used 1.9 vCPU-hours."]}}